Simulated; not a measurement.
{"formula": "GaSnON", "space_group": "Pca2_1", "property": "Bader charges", "method": {"name": "r²SCAN+rVV10, with Bader's analysis of the density", "program": "our DFT code", "known_error": "In our tests on over 100 crystals, our DFT code's and VASP's mean charges of an element differed by 0.01 e in the median, and by about 0.3 e at most, in perchlorates, where our DFT code's match a calculation with all the electrons."}, "notes": ["A Bader charge is not an oxidation state: in a salt it's usually smaller, and in an alloy it also counts how the atoms share the space.", "Our own script averages the atoms' charges, and gives any maximum of the density on a bond between two like atoms of a non-metal or metalloid to those atoms.", "The values leave out spin–orbit coupling.", "The remaining notes are on the crystal's structure and ground state.", "The gap in r²SCAN+rVV10 is typically 20 to 30% too narrow, by our tests."], "values": {"mean_charges_e": {"Ga": 1.71, "Sn": 1.28, "O": -1.35, "N": -1.65}, "mean_basin_volumes_Å3": {"Ga": 9.1, "Sn": 25.5, "O": 14.3, "N": 13.6}}, "structure": {"cell": {"a": 5.531, "b": 8.757, "c": 5.156}, "sites": [["Ga", "4a", 0.0777, 0.0803, 0], ["Sn", "4a", 0.0429, 0.6787, 0.0132], ["O", "4a", 0.1057, 0.7534, 0.6279], ["N", "4a", 0.0955, 0.0962, 0.6267]], "relaxed_in": "r²SCAN+rVV10", "starting_structure": "a calculated one from the Open Quantum Materials Database"}, "ground_state": {"method": "r²SCAN+rVV10", "program": "our DFT code", "energy_above_hull_meV_per_atom": 76, "magnetic_order": "none"}, "run_times": {"this_property": ["Our DFT code, r²SCAN+rVV10 single point with Bader charges (16 atoms, 150 k-points): 33 s on 4 vCPUs (AMD EPYC)."]}}